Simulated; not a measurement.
{"formula": "TlBiTe2", "space_group": "R-3m", "property": "point defect", "of": {"defect": "Te on Tl's site"}, "method": {"name": "HSE06 supercell at one k-point, with the atoms held where r²SCAN+rVV10 left them after a search in PBEsol, and corrected for its size", "program": "VASP 6.6.1, with our DFT code for the band gap and the permittivities, and pydefect 0.10.1 for the correction"}, "notes": ["Charges from +3 to +1 were calculated, in a supercell of 48 atoms whose images lie 12.2 Å apart. There, at one mean-value k-point, away from Γ, VASP relaxed eleven defect structures with PBEsol, and then, with r²SCAN+rVV10, the best at each charge that the defect held. A relaxation stops, often at its first step in the second functional, once it is predicted to gain under 4 meV more in the first or 8 meV in the second, and that gain is counted. One that runs out of steps may have up to 50 meV left. The size correction (after Kumagai and Oba) uses a static permittivity of 65 to 114 by axis.", "Only the nearest neighbours are listed, so longer bonds may be left out.", "A shallow level's depth isn't the hybrid's own, since the model takes its mass and permittivity from the study in r²SCAN.", "The remaining notes are on the crystal's structure and ground state.", "Without spin–orbit coupling, the gap in r²SCAN+rVV10 of a compound of Pb, Bi or Po can be far wider than the real one, as it is in PbTe and Bi₂Te₃.", "With spin–orbit coupling a gap in r²SCAN+rVV10 is usually too narrow, so it needn't be nearer the real one than the gap without."], "caution": "Some of these results are doubtful; see the notes after them.", "structure": {"cell": {"a": 4.522, "c": 23.504}, "sites": [["Tl", "3a", 0, 0, 0], ["Bi", "3b", 0, 0, 0.5], ["Te", "6c", 0, 0, 0.242]], "relaxed_in": "r²SCAN+rVV10", "starting_structure": "a calculated one from the Materials Project"}, "values": {"host_band_gap_eV": 0.67, "stable_charges": [1, 0], "further_charges_may_be_stable": true, "transition_levels": [{"charges": "+1/0", "above_valence_band_eV": 0.67, "below_conduction_band_eV": 0.0, "kind": "shallow donor"}]}, "ground_state": {"method": "r²SCAN+rVV10", "program": "our DFT code", "energy_above_hull_meV_per_atom": 0, "magnetic_order": "none"}, "notes_on_the_results": {"notes": ["VASP then ran HSE06 on three of the defect's structures and on the perfect cell, with the atoms held. Those are the states that were stable in r²SCAN or might become so, and the hybrid hasn't tested any other charge. The valence-band top is the perfect cell's highest level, moved by r²SCAN's step from its k-point to the true top, and the gap of 0.7 eV is HSE06's by our DFT code. Spin–orbit coupling is left out, and may narrow that gap by up to about 1 eV.", "As the Fermi level rises through the gap, the defect's charge goes from +1 to 0. (+1/0) is shallow: no supercell had that charge, and a hydrogen-like model with a calculated band mass of 0.16 free-electron masses binds it by under 0.01 eV. No negative state was found to be stable in the gap.", "Counting from the valence-band top, the study from r²SCAN+rVV10's energies, in the same gap, has (+1/0) shallow, under 0.01 eV from the conduction-band bottom by a hydrogen-like model.", "At a charge of +1, it has 6 Te at 3.03 to 3.56 Å, where Tl had 6 Te at 3.38 Å.", "No run was made at a charge of 0, so a deeper state there isn't ruled out. No run was made at a negative charge, since the search stops where PBEsol shows no level of the defect's own for more electrons, so such a state isn't ruled out."], "on_the_method": {"known_error": "This sort of defect wasn't checked systematically, but donors' levels deeper than 0.1 eV were 0.3 eV from measured ones on average, and anion vacancies' 0.5 eV."}}, "run_times": {"this_property": ["Our DFT code, r²SCAN single point, 2 runs (4 atoms): 7 s (64 k-points) and 10 s (256 k-points) on 4 vCPUs (AMD EPYC).", "Our DFT code, r²SCAN single point with band energies, 3 runs (4 atoms, 196 k-points): from 5 s (bands at 11 k-points) to 15 s (bands at 98 k-points) on 4 vCPUs (AMD EPYC), summing to 27 s.", "Our DFT code, HSE06 single point with band energies (4 atoms, 108 k-points, bands at 2 k-points): 33 s on 16 vCPUs (AMD EPYC).", "Our DFT code, r²SCAN single point with band energies (4 atoms, 196 k-points, bands at 4 k-points): 8 s on 4 vCPUs (Intel Xeon 6975P-C).", "Our DFT code, r²SCAN DFPT Γ-point phonons, permittivity and Born charges with their ground state (4 atoms, 256 k-points, further k-points of its own for the field's response): 3.3 min on 4 vCPUs (Intel Xeon Platinum 8175M).", "pydefect, finite-size charge corrections, 17 runs: 2 to 4 s each on 4 vCPUs, summing to 42 s.", "Its runs, timed or not, include those on the perfect crystal, and the semilocal search for the defect's structures."]}}